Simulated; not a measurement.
{"formula": "TiNiCu", "space_group": "I4mm", "property": "electron–phonon coupling and superconductivity", "method": {"name": "An attempt at harmonic phonons and their coupling to the electrons by linear response in r²SCAN, without spin–orbit coupling", "program": "dft", "known_error": "In our tests, several metals that have been made had an imaginary phonon in PBEsol, and of the 48 that didn't, three had one in r²SCAN."}, "structure": {"cell": {"a": 3.102, "c": 7.871}, "sites": [["Ti", "2a", 0, 0, 0], ["Ni", "2a", 0, 0, 0.3427], ["Cu", "2a", 0, 0, 0.6754]], "relaxed_in": "r²SCAN", "starting_structure": "a calculated one from the Materials Project"}, "values": {"electron_phonon_coupling_lambda": null, "superconducting_temperature_K": null}, "ground_state": {"method": "r²SCAN", "program": "dft", "energy_above_hull_meV_per_atom": 0, "magnetic_order": "none"}, "notes_on_the_results": {"notes": ["No value is given. In r²SCAN it has an imaginary harmonic phonon, of 2.8i meV at q = (0.5, 0.5, 0) in the reciprocal axes of the cell that is given. The crystal may distort, or be held by its atoms' own motion, or the functional may be wrong. A mode this small can also come from too few k-points. In that phonon, Ni has 54% of the atoms' mean square displacement, Cu 35% and Ti 12%. That displacement is 100% in the plane of a and b. Of the mean square motion between Ni and its nearest neighbours (Ti and Cu), 4% is along the bonds and the rest across them."]}, "run_times": {"this_property": ["r²SCAN single point (3 atoms, 243 k-points): 8 s on 4 vCPUs (Intel Xeon).", "r²SCAN relaxation (3 atoms, 972 k-points, 3 steps): 9 s on 4 vCPUs (Intel Xeon).", "r²SCAN relaxation (3 atoms, 5,400 k-points, 2 steps): 11 s on 16 vCPUs (Intel Xeon).", "r²SCAN DFPT electron–phonon coupling with its ground state, Boltzmann resistivity and Eliashberg equations, stopped early after an imaginary phonon (3 atoms, 864 k-points, 32-point q-mesh): 1.8 min on 16 vCPUs (Intel Xeon).", "Together these used 32 vCPU-minutes."]}}